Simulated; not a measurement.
{"fragment": "Ru", "formula": "Ru", "covered_by": "N*, 6 in the cell, or 5.9 a nm²", "face": "Ru(0001)", "about": "Part of a network of reactions for the thermal atomic layer deposition of Ru on itself. The slab was cut from the crystal at rev-vdW-DF2's lattice (a = 2.711, c = 4.276 Å), and is 6.4 Å thick, with its lowest 50% of atoms held. In rev-vdW-DF2's tests of this slab with Cl, CO and an adatom, a finer k-mesh than the energies' moved an energy of adsorption by up to 0.01 eV (0.5%), a wider cell (where the site was the same) by 0.01 eV (0.6%), and more held layers by 0.07 eV (3.3%), where the percentages are of those energies' mean size.", "method": "Plane-wave PAW DFT in our DFT code. rev-vdW-DF2 made the structures and vibrations, from starts that learned potentials proposed, and r²SCAN+rVV10, optB88-vdW and RPBE are single points on those structures. optB88-vdW is close kin to rev-vdW-DF2, so their agreement shows little. RPBE has no dispersion, so it binds large fragments too weakly, to the slab and to each other. A star marks what is adsorbed. Energies are electronic, with no zero-point energy unless they say so. PET-MAD ran with D3 dispersion. The slab is Ru64, with its lowest 32 atoms held, in a cell of 1.02 nm² by 22.5 Å, with a dipole correction. Its k-mesh is 2×2 shifted for structures and 3×3 shifted for energies, which are extrapolated from a Gaussian smearing of 0.2 eV. Each energy had a search for lower electronic states. rev-vdW-DF2's also tested for a magnet, and the other methods have spin only where it found one. In a bond or a structure the slab's atoms are marked (s) and the layer's (l), and z is from the slab's highest atom under the layer alone. Atoms count as bonded within 1.22 times the sum of their covalent radii plus 0.1 Å, and hollows of different stacking aren't told apart. Wavenumbers are with the slab held still, so by the reduced mass the stretch of a bond to one of its atoms is too low, by up to about half where that atom is much the lighter. The layer is held still too, so the stretch of a heavy atom's bond to one of its light atoms can be several times too low. The layer's copies are spectators, and whatever the equation names is added to them. Every structure has that same count, which stay whole on the slab but are arranged anew, and its energy is taken against the layer alone, as its own search arranged it, which needn't be the lowest way. What is added can squeeze the spectators into the rest of a small cell, which can cost more than on a wide face at this coverage. Only a metal atom that is added, bare or in a complex, may bond to spectators, and not if one of its ligands is their like. Any other bond to one counts as another species, and so as another step. Whether such a layer would form, or last at a process's temperature, isn't tested here.", "the_layer_alone_in_rev-vdW-DF2": {"copies_by_their_bonds": {"N to 3 Ru": 6}}, "known_errors": ["Against 9 binding energies of H, O and small molecules on Ru, Rh and Ir, derived from measurements, the mean absolute error was 0.33 eV (29% of the mean size) in rev-vdW-DF2, 0.49 (43%) in r²SCAN+rVV10, 0.33 (29%) in optB88-vdW and 0.29 (25%) in RPBE. In rev-vdW-DF2, all of them were too strong. RPBE's error is mostly that of NH₃ and two alkanes, which it binds too weakly or not at all. In rev-vdW-DF2, 7 differences between them of over 0.2 eV (0.61 on average) were 25% off, and 100% had the right sign. So rev-vdW-DF2 missed our pass mark (0.2 eV and 25%, with differences under 50% off and 85% right in sign). Trends between faces are barely tested. No measured case had a halogen, a precursor or a large ligand, or was on Mo or a compound.", "That check is of clean faces. Among spectators only two values were checked, water's binding among O on Ru and CO's barrier to burning among O on Rh (with 0.44 of a layer, against the measured 0.5), and the mean absolute error was 0.18 eV (20% of the mean size) in rev-vdW-DF2, 0.33 (37%) in r²SCAN+rVV10, 0.18 (21%) in optB88-vdW and 0.27 (30%) in RPBE. These are too few for a pass.", "A lower arrangement may exist. A fragment that is no step's reactant has seldom had such a start.", "Of 161 random states and tops on covered faces, a search twice as long from another seed found one lower by over 0.1 eV for 29 (18%), by 1.12 eV at most, and only a higher one for 25. It found one for 1 of the 2 that had none.", "In 14 random cases with no spin in the narrower cells, VASP's r²SCAN+rVV10 gave the saddles' heights over their two ends within 0.008 eV of this program's on average (1.0% of their mean size), and 0.04 eV at worst."], "search": "The learned potential PET-MAD relaxed 72 starts, and then 32 changes to the lowest. Another learned potential relaxed the lowest again. DFT relaxed 5 of the proposed structures.", "reaction": "Ru(solid) → Ru*", "its_energy_eV": {"covered": {"rev-vdW-DF2": 1.67, "r²SCAN+rVV10": 1.81, "optB88-vdW": 1.6, "RPBE": 1.56, "range": "0.25 eV, 15% of their mean size (0.21 eV without RPBE)", "signs": "agree"}, "clean": {"rev-vdW-DF2": 1.34, "r²SCAN+rVV10": 1.37, "optB88-vdW": 1.26, "RPBE": 1.24}}, "rise_from_the_clean_face_eV": {"rev-vdW-DF2": 0.34, "r²SCAN+rVV10": 0.43, "optB88-vdW": 0.34, "RPBE": 0.33, "range": "0.10 eV, 28% of their mean size (0.09 eV without RPBE)", "signs": "agree"}, "in_rev-vdW-DF2": {"bonded": "Ru to 3 Ru; Ru to a spectator's N (×2)", "bonded_on_the_clean_face": "Ru to 3 Ru", "bonds_to_the_slab_Å": {"Ru1–Ru(s)": [2.59, 2.6, 2.76]}, "bader_charge_e": 0.61, "work_function_eV": {"the_layer_alone": 5.84, "with_it": 5.18}, "wavenumbers_cm-1": "115 224 238", "to_the_nearest_spectators_Å": ["Ru1–N(l) 1.86", "Ru1–N(l) 1.92", "Ru1–N(l) 4.38"], "structure_Å": "Ru1 0.00 0.00 2.00; Ru(s) -0.02 -1.81 -0.08; Ru(s) -1.51 0.58 -0.03; Ru(s) 1.42 0.58 -0.10; N(l) -0.61 1.65 1.41; N(l) 1.36 -1.03 1.12; N(l) -2.63 -3.35 1.00"}, "run_times": ["a search for a fragment's layers with the learned potential PET-MAD (84 atoms): 798 s on 16 vCPUs (AMD EPYC).", "anneals by molecular dynamics, and relaxations with a learned potential, and not DFT (70 atoms): 89 s on one shared H100.", "relaxations with a learned potential, and not DFT, 2 runs (70 to 71 atoms): 1 s each on one shared H100.", "rev-vdW-DF2 relaxation of a slab in our DFT code, 9 runs (70 to 71 atoms): 25 to 249 s each on 16 vCPUs (AMD EPYC, Intel Xeon).", "rev-vdW-DF2 single point on a slab in our DFT code, with a search for lower electronic states, 3 runs (70 to 71 atoms): 19 to 260 s each on 16 vCPUs (AMD EPYC).", "a search for a fragment's poses with the learned potential PET-MAD (65 atoms): 34 s on 16 vCPUs (AMD EPYC).", "a search for a fragment's poses among spectators with the learned potential PET-MAD (71 atoms): 150 s on 16 vCPUs (AMD EPYC).", "r²SCAN+rVV10 single point on a slab in our DFT code, with a search for lower electronic states, 2 runs (70 to 71 atoms): 133 to 148 s each on 16 vCPUs (AMD EPYC).", "optB88-vdW single point on a slab in our DFT code, with a search for lower electronic states, 2 runs (70 to 71 atoms): 35 to 65 s each on 16 vCPUs (AMD EPYC).", "RPBE single point on a slab in our DFT code, with a search for lower electronic states, 2 runs (70 to 71 atoms): 33 to 35 s each on 16 vCPUs (AMD EPYC).", "rev-vdW-DF2 force constants of an adsorbate by finite differences in our DFT code (71 atoms): 112 s on 16 vCPUs (AMD EPYC)."]}